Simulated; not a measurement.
{"formula": "Ba3Cu2Zn2P4", "space_group": "P-3m1", "property": "optical response and colour of a metal", "method": {"name": "r²SCAN", "program": "dft", "known_error": "In our tests on 21 metals, its reflectance near 633 nm missed the measured one by 4 percentage points in the median, but by 19 to 28 in copper, TiN and AuAl₂, and in an earlier test by 38 in VN."}, "notes": ["The spectrum is that of independent particles, without local fields or spin–orbit coupling. The free electrons' damping isn't calculated, but taken as 0.1 eV. The transitions between bands are smeared by 0.1 eV, and their lifetimes, which would smooth peaks and dips, are left out.", "A reflectance is a flat surface's at normal incidence, and the colour is that of its mirror reflection in daylight. They and ε are means over polarisations. The film is free-standing and has that mean ε, and the sunlight is AM1.5G. The sphere is far smaller than the wavelength, and a value for a range is a mean over photon energy."], "caution": "Some of these results are doubtful; see the notes after them.", "values": {"unscreened_plasma_energy_of_free_electrons_eV": null, "polarisation_of_plasmon_and_onset": "none, as they are those of the mean ε", "lowest_plasmon_eV": null, "interband_onset_eV": null, "reflectance_percent": {"450 nm": 36, "550 nm": 40, "633 nm": 40, "650 nm": 40}, "permittivity_at_633_nm": {"ε1": 15, "ε2": 9.8}, "interband_ε2": {"0.5 eV": 0.2, "0.75 eV": 0.08, "1 eV": 0.27, "1.25 eV": 2.0, "1.5 eV": 2.4, "2 eV": 10, "3 eV": 9.5, "5 eV": 10}, "colour_CIELAB": {"L*": 69, "a*": 0, "b*": 5, "C*": 5}, "sunlight_absorbed_by_an_opaque_piece_percent": 65, "daylight_through_a_10_nm_film_percent": 35, "width_of_hyperbolic_range_eV": 0.0, "absorption_of_a_small_sphere_in_water_um2_per_um3": {"400 to 700 nm": 9.6, "700 to 1350 nm": 0.91}, "mean_interband_ε2_from_800_to_2500_nm": 0.96}, "structure": {"cell": {"a": 4.171, "c": 16.635}, "sites": [["Ba", "1a", 0, 0, 0], ["Ba", "2c", 0, 0, 0.2772], ["Cu", "2d", "1/3", "2/3", 0.1389], ["Zn", "2d", "1/3", "2/3", 0.5554], ["P", "2d", "1/3", "2/3", 0.4054], ["P", "2d", "1/3", "2/3", 0.8615]], "relaxed_in": "r²SCAN", "starting_structure": "a calculated one from the Open Quantum Materials Database"}, "ground_state": {"method": "r²SCAN", "program": "dft", "energy_above_hull_meV_per_atom": 20, "magnetic_order": "none"}, "notes_on_the_results": {"notes": ["In this method it is a semimetal, whose few free carriers depend on how the Fermi level is smeared. Their plasma energy comes out about 0.7 eV (0.9 across c and 0.4 along c), which is too rough to count as a value, and the plasmon gets none either.", "Up to 8 eV, the mean ε₂ of the transitions between bands has local peaks of 12 at 2.2 eV, 11 at 3.4 eV and 11 at 4.8 eV. It is already over 1 at 0.3 eV, the lowest energy that is looked at, so no onset is given. But it falls under 1 higher up. Counting only energies below 5 eV, it stays there longest from 0.36 eV, and that stretch ends at 1.13 eV.", "At 633 nm, depending on the polarisation, it reflects 41% across c and 38% along c, a contrast of 3 points.", "The absorption of a small sphere of it in water has no strong, clear peak between 0.5 and 5 eV, but rises to 42 μm² per μm³ by 5 eV. The sphere's plasmon needs ε₁ near −3.5 and a small ε₂.", "From 4.86 eV to 5.62 eV, ε₁ is negative for one polarisation and positive for another. But to count as hyperbolic it has to be larger in size than ε₂ in both, and no such range is 0.05 eV wide. Within that stretch it comes nearest at 5.47 eV, where ε is −1.7 + 8.0i across c and 3.0 + 14i along c.", "The remaining notes are on the crystal's structure and ground state.", "The ground state's bands, in r²SCAN, touch or overlap only slightly, and that functional can close a real gap."]}, "run_times": {"this_property": ["r²SCAN single point with independent-particle optics (11 atoms, 324 k-points, 143 bands, k·p interpolation between the k-points): 2.0 min on 4 vCPUs (AMD EPYC)."]}}